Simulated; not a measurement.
{"material": "amorphous SiO₂/largely crystalline HfO₂ with an oxide layer of 50% Ce and 50% Y", "family": "dipole layers between amorphous silica and largely crystalline hafnia", "design": {"dopant": "Y", "codopant": "Ce", "share": 50}, "added_cations_1e14_per_cm2": {"Ce": 3.63, "Y": 3.63}, "method": "Learned potentials made this structure. NEP89 quenched the two films, and PET-MAD relaxed them, and then, with every mass set to 25 u, melted the middle of the stack at 5000 K, held it at 3200 K for 4.5 ps, cooled it to 1400 K in 9 ps and then to 100 K, and relaxed it. r²SCAN at 500 eV (PAW, Γ point, dipole correction) then relaxed it for up to 12 steps, towards 0.12 eV/Å. Atoms tagged 0 stayed where the potentials put them, and those tagged 2 moved as one body. The undoped stacks' and crystalline oxides' values were calculated beforehand in the DFT code, with the same PAW files. A threshold shift is the vacuum step of a blank, which is the same stack with a layer of HfO₂, less this stack's.", "check_against_measurements": "This method missed its check: for six elements, differences between mean shifts were 0.32 V off, where 0.25 was allowed and predicting no change gives 0.44. That supports a large change's direction, and not its size. The other quantities are unchecked. No measured shift was compared for Ce. Measured with Y alone, in other stacks: −0.14 V for 0.1 nm of its oxide, and −0.22 V for 0.7 nm (Zheng et al., IEEE Transactions on Electron Devices, 2022).", "limits": "There is no silicon channel, gate metal or fixed charge, and the layer was put at the interface by hand. The potentials have no explicit long-range electrostatics. PET-MAD's energies favour large dipoles more than r²SCAN's do, so it probably exaggerates differences between layers. The slab's free faces can set its gap. The melt's height is fixed by an assumed volume for each oxide, which the added thickness mostly repeats.", "note": "This is one small glass. Its step scatters from glass to glass by 0.6 to 1.2 V, depending on the layer, so only the mean of many is a prediction. A state's shares are as the DFT code divides it among the atoms, and another division would give other shares.", "zero_of_the_shifts": "The blank only adds HfO₂ to HfO₂, which should shift nothing, yet its vacuum step lies 0.26 ± 0.05 V from that of the stack with no layer, for an unknown cause. So the zero of these shifts is unsure by about that much, and those from the blank were mostly more negative than the measured ones.", "threshold_shift_of_all_cells_V": {"mean": -0.413, "standard_error": 0.062, "cells": 125, "mean_from_the_stack_with_no_layer": -0.145}, "r2SCAN": {"vacuum_step_hafnia_less_silica_eV": -0.935, "slab_gap_eV": 1.014, "highest_filled_state_shares": {"O": 0.94, "Si": 0.02, "Hf": 0.01, "Y": 0.01, "Ce": 0.01}, "lowest_empty_state_shares": {"O": 0.03, "Si": 0.0, "Hf": 0.0, "Y": 0.0, "Ce": 0.97}, "threshold_shift_V": 0.139, "largest_force_left_eV_per_angstrom": 0.074, "dopants": {"Ce": {"effective_coordination_number": 4.58, "oxygen_bond_angstrom": 2.203, "share_of_its_oxygens_on_Si": 0.27, "share_of_its_oxygens_on_Hf": 0.77}, "Y": {"effective_coordination_number": 5.35, "oxygen_bond_angstrom": 2.242, "share_of_its_oxygens_on_Si": 0.26, "share_of_its_oxygens_on_Hf": 0.63}}, "Si_O_Si_bridges": 42, "oxygens_on_one_Si": 12, "O_O_bonds": 0}, "structure_from_the_learned_potentials": {"cell_angstrom": [10.5, 10.5, 29.0], "elements": "O Si O O Si O O O Si O O O Si Si O O Si O O Si Si Si O O O O O O O Si Si O O Si O Si Si O Si O O O O O O O Si O O Si O Si O Si O Si O O O Si O O O Si O O Si Si O O O O O O Hf O O Hf O Hf O Hf O O Hf O O O O O O Hf O O Hf Hf O O Hf O Hf O O O O O O Hf Hf Hf O Hf O Hf Hf O Hf O O O O Hf O O O Hf Hf O O Hf O O O Hf O O Hf O O O Hf O O O O Y O O Ce O Ce O Ce Ce O O O O Y O O O O O Y Y", "tags": "1110100111100111100000000110110111001101000010001111101001101001000010112221222212112121221121211111221121111122211211221122122112221211122212211111111111111111111111", "positions_angstrom": [[5.295, 6.178, 10.22], [6.346, 7.034, 11.22], [6.655, 6.648, 8.338], [5.727, 4.44, 7.175], [2.646, 8.272, 10.761], [9.86, 3.636, 5.776], [4.069, 10.345, 7.514], [5.646, 8.147, 12.16], [2.021, 0.882, 10.683], [6.971, 3.999, 9.622], [7.193, 8.116, 19.494], [3.89, 1.062, 5.172], [5.192, 7.603, 5.96], [5.826, 1.506, 10.945], [0.984, 4.931, 10.071], [3.208, 5.676, 8.918], [1.625, 6.119, 9.123], [2.062, 2.992, 5.524], [9.553, 6.292, 5.934], [6.739, 4.906, 8.333], [4.602, 10.347, 5.969], [10.162, 10.208, 6.402], [0.714, 2.523, 7.712], [4.682, 3.587, 5.088], [3.867, 2.398, 7.43], [4.14, 9.532, 13.873], [2.474, 1.765, 11.944], [0.279, 1.008, 5.604], [8.879, 2.257, 8.914], [7.792, 7.95, 8.777], [3.622, 2.554, 5.811], [1.456, 7.47, 9.977], [4.922, 2.807, 11.244], [5.561, 9.526, 13.023], [6.201, 0.14, 6.136], [4.479, 6.776, 8.803], [8.471, 5.946, 13.002], [0.546, 1.334, 10.15], [4.22, 1.172, 8.456], [2.997, 1.321, 9.478], [7.399, 4.626, 5.2], [4.439, 8.884, 5.262], [8.222, 4.952, 7.647], [5.248, 6.187, 5.165], [5.563, 1.134, 9.348], [1.017, 6.368, 7.641], [5.783, 4.693, 5.583], [9.318, 7.638, 8.269], [9.688, 6.061, 11.864], [10.484, 4.748, 11.425], [2.163, 9.807, 10.928], [0.401, 0.601, 14.842], [1.537, 9.863, 14.646], [8.778, 4.847, 6.1], [5.51, 0.272, 11.957], [7.301, 9.563, 6.639], [8.658, 9.953, 5.86], [1.039, 4.282, 12.557], [2.768, 7.682, 12.267], [10.303, 7.266, 7.025], [7.39, 1.899, 11.073], [10.142, 0.188, 7.956], [4.367, 7.405, 7.33], [8.167, 2.984, 10.174], [7.586, 9.566, 8.242], [0.325, 8.695, 6.371], [10.347, 1.604, 8.723], [0.586, 2.57, 6.096], [9.349, 3.68, 10.991], [6.732, 8.081, 6.237], [7.464, 7.895, 10.343], [3.898, 8.107, 9.704], [8.738, 9.455, 21.898], [5.239, 6.732, 22.097], [1.74, 8.207, 23.483], [9.572, 0.055, 14.181], [3.481, 1.811, 23.907], [10.486, 0.37, 22.377], [5.232, 4.203, 21.901], [10.486, 5.619, 22.384], [1.354, 2.599, 18.696], [5.241, 8.206, 23.488], [9.062, 2.757, 18.578], [3.66, 0.556, 16.359], [6.987, 0.368, 22.384], [1.915, 6.309, 14.699], [6.985, 1.808, 23.912], [2.094, 5.273, 18.039], [10.489, 9.502, 23.85], [1.737, 6.732, 22.095], [10.015, 7.896, 16.592], [8.559, 4.304, 19.776], [1.736, 1.483, 22.091], [3.531, 2.889, 19.997], [8.733, 2.955, 23.488], [1.546, 9.262, 19.783], [3.537, 10.216, 20.114], [10.287, 8.144, 19.587], [7.091, 1.647, 18.329], [3.539, 5.44, 20.291], [1.733, 2.954, 23.484], [6.992, 9.502, 23.86], [3.435, 4.001, 13.402], [6.873, 5.449, 20.199], [3.488, 7.062, 23.907], [6.99, 8.177, 16.647], [0.021, 1.021, 16.373], [5.17, 4.108, 19.741], [10.421, 1.231, 18.276], [3.507, 6.717, 17.692], [10.485, 1.808, 23.908], [3.487, 5.619, 22.382], [8.738, 6.733, 22.096], [2.539, 8.146, 14.232], [1.924, 4.209, 19.761], [8.736, 1.485, 22.095], [1.605, 4.346, 14.753], [10.445, 0.196, 20.245], [3.491, 9.505, 23.858], [10.49, 7.06, 23.911], [8.601, 0.131, 18.229], [8.702, 9.358, 19.794], [5.244, 9.453, 21.902], [5.237, 1.481, 22.098], [5.173, 2.727, 18.084], [8.74, 8.206, 23.485], [6.986, 5.618, 22.385], [5.038, 5.364, 18.029], [0.008, 5.074, 20.14], [3.486, 0.369, 22.381], [6.976, 4.251, 23.862], [1.743, 9.454, 21.897], [4.936, 7.938, 18.4], [5.233, 2.956, 23.486], [7.007, 0.147, 20.312], [3.71, 7.758, 15.953], [5.472, 9.367, 19.735], [8.727, 4.205, 21.904], [6.99, 7.058, 23.912], [1.733, 4.203, 21.901], [6.779, 6.638, 17.844], [10.478, 4.25, 23.858], [3.482, 4.254, 23.858], [6.927, 2.959, 19.879], [1.177, 2.0, 14.386], [5.22, 9.411, 16.137], [0.17, 4.672, 16.113], [7.251, 2.482, 16.554], [3.352, 1.401, 18.242], [8.578, 4.584, 13.841], [3.171, 3.923, 11.498], [8.572, 5.582, 18.149], [3.373, 1.508, 14.263], [0.156, 6.538, 17.78], [8.556, 7.273, 13.858], [2.171, 7.789, 18.638], [7.072, 5.922, 12.104], [3.071, 3.472, 15.86], [8.559, 8.882, 15.112], [5.619, 0.103, 18.139], [6.578, 9.619, 14.268], [5.187, 2.078, 14.569], [6.804, 5.355, 16.222], [1.587, 10.48, 18.259], [8.591, 4.131, 15.912], [5.322, 3.694, 16.093]]}, "structure_after_r2SCAN": {"cell_angstrom": [10.5, 10.5, 29.0], "elements": "O Si O O Si O O O Si O O O Si Si O O Si O O Si Si Si O O O O O O O Si Si O O Si O Si Si O Si O O O O O O O Si O O Si O Si O Si O Si O O O Si O O O Si O O Si Si O O O O O O Hf O O Hf O Hf O Hf O O Hf O O O O O O Hf O O Hf Hf O O Hf O Hf O O O O O O Hf Hf Hf O Hf O Hf Hf O Hf O O O O Hf O O O Hf Hf O O Hf O O O Hf O O Hf O O O Hf O O O O Y O O Ce O Ce O Ce Ce O O O O Y O O O O O Y Y", "tags": "1110100111100111100000000110110111001101000010001111101001101001000010112221222212112121221121211111221121111122211211221122122112221211122212211111111111111111111111", "positions_angstrom": [[5.282, 6.159, 10.198], [6.337, 7.037, 11.175], [6.654, 6.644, 8.334], [5.727, 4.44, 7.175], [2.627, 8.296, 10.729], [9.86, 3.636, 5.776], [4.069, 10.345, 7.514], [5.577, 8.142, 12.061], [2.012, 0.909, 10.656], [7.0, 4.018, 9.629], [7.127, 8.318, 19.107], [3.89, 1.062, 5.172], [5.192, 7.603, 5.96], [5.811, 1.584, 10.874], [0.998, 4.908, 9.99], [3.214, 5.677, 8.917], [1.633, 6.123, 9.101], [2.062, 2.992, 5.524], [9.553, 6.292, 5.934], [6.739, 4.906, 8.333], [4.602, 10.347, 5.969], [10.162, 10.208, 6.402], [0.714, 2.523, 7.712], [4.682, 3.587, 5.088], [3.867, 2.398, 7.43], [4.05, 9.571, 13.651], [2.479, 1.907, 11.819], [0.279, 1.008, 5.604], [8.878, 2.259, 8.91], [7.791, 7.952, 8.762], [3.622, 2.554, 5.811], [1.453, 7.484, 9.933], [4.91, 2.889, 11.175], [5.469, 9.568, 12.821], [6.201, 0.14, 6.136], [4.479, 6.776, 8.803], [8.545, 6.1, 12.808], [0.53, 1.325, 10.148], [4.22, 1.172, 8.456], [2.977, 1.238, 9.427], [7.399, 4.626, 5.2], [4.439, 8.884, 5.262], [8.222, 4.952, 7.647], [5.248, 6.187, 5.165], [5.596, 1.243, 9.272], [1.017, 6.368, 7.641], [5.783, 4.693, 5.583], [9.318, 7.638, 8.269], [9.682, 6.142, 11.587], [10.489, 4.786, 11.336], [2.16, 9.834, 10.969], [0.298, 0.824, 14.405], [1.491, 10.125, 14.291], [8.778, 4.847, 6.1], [5.384, 0.283, 11.739], [7.301, 9.563, 6.639], [8.658, 9.953, 5.86], [1.087, 4.446, 12.475], [2.712, 7.639, 12.212], [10.303, 7.266, 7.025], [7.378, 1.923, 11.078], [10.142, 0.188, 7.956], [4.367, 7.405, 7.33], [8.183, 2.988, 10.178], [7.586, 9.566, 8.242], [0.325, 8.695, 6.371], [10.347, 1.604, 8.723], [0.586, 2.57, 6.096], [9.386, 3.657, 10.991], [6.732, 8.081, 6.237], [7.453, 7.903, 10.322], [3.894, 8.116, 9.695], [8.68, 9.671, 21.413], [5.18, 6.949, 21.612], [1.681, 8.423, 22.998], [9.554, 0.269, 13.607], [3.422, 2.027, 23.422], [10.427, 0.586, 21.892], [5.173, 4.419, 21.416], [10.427, 5.835, 21.899], [1.234, 2.803, 18.273], [5.182, 8.422, 23.003], [8.964, 2.991, 18.034], [3.615, 0.528, 16.007], [6.928, 0.585, 21.899], [1.729, 6.434, 14.714], [6.926, 2.024, 23.427], [2.026, 5.449, 17.569], [10.43, 9.718, 23.365], [1.678, 6.948, 21.61], [10.289, 8.249, 15.918], [8.532, 4.525, 19.294], [1.677, 1.699, 21.606], [3.445, 3.12, 19.535], [8.674, 3.171, 23.003], [1.485, 9.489, 19.28], [3.465, 10.442, 19.626], [10.22, 8.381, 18.971], [7.004, 1.816, 17.912], [3.484, 5.692, 19.773], [1.674, 3.17, 23.0], [6.933, 9.718, 23.376], [3.51, 4.375, 13.402], [6.838, 5.669, 19.673], [3.43, 7.278, 23.422], [7.103, 8.288, 16.288], [-0.223, 1.164, 15.911], [5.121, 4.274, 19.28], [10.321, 1.429, 17.821], [3.486, 6.841, 17.391], [10.427, 2.024, 23.423], [3.428, 5.835, 21.897], [8.679, 6.949, 21.611], [2.377, 8.242, 14.111], [1.835, 4.415, 19.294], [8.677, 1.702, 21.61], [1.573, 4.366, 14.62], [10.368, 0.411, 19.768], [3.432, 9.721, 23.374], [10.431, 7.276, 23.426], [8.519, 0.32, 17.775], [8.643, 9.541, 19.325], [5.185, 9.669, 21.417], [5.178, 1.698, 21.613], [5.13, 2.895, 17.665], [8.681, 8.422, 23.0], [6.927, 5.834, 21.9], [5.011, 5.506, 17.589], [-0.049, 5.271, 19.699], [3.427, 0.585, 21.896], [6.918, 4.467, 23.377], [1.684, 9.67, 21.413], [4.936, 8.126, 17.95], [5.174, 3.173, 23.002], [6.939, 0.375, 19.839], [3.695, 7.833, 15.63], [5.418, 9.568, 19.29], [8.669, 4.421, 21.419], [6.932, 7.275, 23.428], [1.675, 4.42, 21.416], [6.771, 6.753, 17.453], [10.42, 4.467, 23.373], [3.423, 4.47, 23.374], [6.894, 3.177, 19.439], [1.089, 2.243, 14.094], [5.224, 9.456, 15.869], [0.133, 4.681, 15.922], [7.116, 2.561, 16.09], [3.261, 1.654, 17.756], [8.814, 4.784, 13.666], [3.246, 4.119, 11.487], [8.61, 5.816, 17.678], [3.301, 1.437, 14.023], [0.179, 6.77, 17.116], [8.596, 7.512, 13.509], [2.13, 7.993, 18.198], [7.072, 5.928, 12.054], [2.992, 3.315, 15.725], [8.573, 9.165, 14.723], [5.586, 0.267, 17.696], [6.522, 9.768, 14.01], [5.095, 2.194, 14.137], [6.782, 5.442, 15.837], [1.495, 10.712, 17.766], [8.551, 4.171, 15.687], [5.254, 3.816, 15.599]]}, "run_times": ["melt and quench of 2 cells with the learned potential PET-MAD, 64 runs (166 atoms): 2,122 to 6,489 s each on 4 vCPUs (AMD EPYC, Intel Xeon).", "r²SCAN relaxation, 128 runs (166 atoms): 437 to 18,633 s each on 16 vCPUs (AMD EPYC, Intel Xeon).", "HSE06 single point, 4 runs (166 atoms): 492 to 839 s each on 16 vCPUs (AMD EPYC)."]}